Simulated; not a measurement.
{"material": "YRh₂ on CdTe(001)", "family": "metallic compounds on III–V and II–VI semiconductors", "design": {"semiconductor": "CdTe", "face": "(001)", "contact": "YRh2"}, "name": "YRh₂ on CdTe(001)", "semiconductor": "CdTe", "semiconductor_face": "(001)", "contact": "YRh2", "contact_structure": "relaxed from COD 1537870", "contact_space_group": "Fd-3m", "spin": "none, so any magnetic order is left out", "terminating_element": null, "segregated_element": null, "method": "Periodic cells of alternating semiconductor and contact, each with two interfaces and its own orientation of the contact, which takes the strain. The learned potential PET-MAD chose each cell's endings and arrangement. Our DFT code then relaxed all but the semiconductor's middle in r²SCAN (PAW, 480 eV). A barrier joins r²SCAN's Fermi level to the bulk's HSE06 band edges through the electrostatic potential in that middle, with spin–orbit coupling in the valence edge. It and the interface energy are means of the cell's two interfaces. The interface energy is against the bulk semiconductor and the strained contact, whose strain energy is the learned potential's, at the chemical potentials given, which are in the middle of any range that is left free, and against the pure element for any added atoms. That with no reservoir has each cell at the potentials that favour it least, of those that the two crystals allow. A relaxation has settled once its forces are under 0.12 eV/Å and the next step promises under 0.03 eV, or once they are under 0.35 eV/Å and two steps have gained under 0.03 eV.", "check_against_measurements": {"summary": "This method failed its comparison with measurements on such contacts. Against 47 published barriers of cleanly laid contacts on III–V crystals, nearly all pure metals and two on an antimony-covered face, it was 0.30 eV off (root mean square), and 0.19 eV too low on average. The difference between two contacts on one crystal was 0.22 eV off, which is worse than the 0.17 eV of predicting none, though the difference between two semiconductors under one metal did beat that. These compounds, the ordered alloys and interface energies are unchecked. So these values are this method's, and aren't known to be a real contact's.", "properties": {}}, "notes": ["every interface is clean and at 0 K; the search lets the outer 3 to 4 Å of each crystal mix, which for a reactive metal can take up most or all of the contact, as that may be only 11 Å thick", "the search is short and can miss the lowest arrangement, and the barriers have no image lowering or band bending", "the k-mesh is shifted to leave out the zone's centre, so states at a band's very edge aren't sampled; a negative barrier means that the Fermi level lies in the band, and its size is rough", "VASP supplied the band edges' small steps from the k-mesh to the true extrema, and the spin–orbit shift", "the comparison with measurements above has no II–VI crystal; in a separate one, electron barriers on ZnS, ZnTe and CdTe were nearly 0.4 eV too low"], "caution": "Some of these results are doubtful; see the notes after them.", "electron_barrier_eV": -0.01, "hole_barrier_eV": 1.26, "hse06_band_gap_eV": 1.24, "interface_energy_J_per_m2": 0.26, "interface_energy_with_no_reservoir_J_per_m2": 1.09, "values_are": "means over the cells", "cells_without_a_result": 0, "barrier_standard_error_eV": 0.14, "barrier_standard_error_is": "from the 0.14 eV by which such a contact's cells usually scatter", "chemical_potentials_against_the_elements_eV": {"Cd": -0.57, "Te": -0.57, "Y": -1.18, "Rh": -0.59}, "cells": [{"contact_face": "(100)", "contact_strains_percent": [-2.2, -2.2], "area_angstrom2": 107.6, "formula": "Cd34Rh47Te40Y30", "electron_barrier_eV": -0.01, "hole_barrier_eV": 1.26, "interface_energy_J_per_m2": 0.26, "k_mesh": [4, 4, 1], "largest_force_eV_per_angstrom": 0.071, "relaxation_settled": true, "thickest_mixed_layer_angstrom": 2.6, "contact_atoms": 77, "contact_atoms_over_3.6_angstrom_from_the_semiconductors": 40, "structure_from_the_learned_potential": {"lattice_angstrom": [[4.639, 9.278, 0.0], [-9.278, 4.639, 0.0], [4.35, -2.571, 36.837]], "species": ["Rh", "Rh", "Rh", "Rh", "Rh", "Rh", "Rh", "Rh", "Y", "Y", "Y", "Y", "Rh", "Rh", "Rh", "Rh", "Rh", "Rh", "Te", "Rh", "Cd", "Y", "Y", "Te", "Te", "Te", "Y", "Te", "Y", "Y", "Cd", "Cd", "Cd", "Cd", "Te", "Te", "Te", "Te", "Te", "Cd", "Cd", "Cd", "Cd", "Cd", "Te", "Te", "Te", "Te", "Te", "Cd", "Cd", "Cd", "Cd", "Cd", "Te", "Te", "Te", "Te", "Te", "Cd", "Cd", "Cd", "Cd", "Cd", "Te", "Te", "Te", "Te", "Te", "Cd", "Cd", "Cd", "Cd", "Cd", "Te", "Te", "Te", "Te", "Te", "Cd", "Cd", "Cd", "Cd", "Cd", "Te", "Te", "Te", "Te", "Te", "Cd", "Cd", "Te", "Cd", "Cd", "Y", "Te", "Te", "Y", "Y", "Te", "Te", "Y", "Y", "Rh", "Rh", "Rh", "Rh", "Rh", "Rh", "Rh", "Rh", "Y", "Y", "Y", "Y", "Rh", "Rh", "Rh", "Rh", "Rh", "Rh", "Rh", "Rh", "Y", "Y", "Y", "Y", "Rh", "Rh", "Rh", "Rh", "Rh", "Rh", "Rh", "Rh", "Y", "Y", "Y", "Y", "Rh", "Rh", "Rh", "Rh", "Rh", "Rh", "Rh", "Rh", "Y", "Y", "Y", "Y"], "cartesian_positions_angstrom": [[-4.398, 8.008, -15.644], [0.156, 5.724, -15.539], [-0.962, 3.357, -15.557], [-3.212, 10.418, -15.572], [-6.686, 3.41, -15.601], [-5.713, 5.825, -15.558], [2.474, 10.332, -15.581], [1.426, 7.917, -15.506], [-3.933, 3.447, -14.812], [-8.405, 5.671, -14.693], [-5.818, 10.258, -14.567], [-1.681, 8.129, -14.612], [-3.796, 6.224, -13.87], [3.118, 8.565, -13.739], [0.71, 9.742, -13.756], [-3.791, 12.212, -13.722], [-1.584, 5.152, -13.602], [-1.462, 11.071, -13.63], [0.758, 3.824, -13.407], [-6.032, 7.486, -13.347], [-6.007, 4.633, -12.787], [0.936, 6.932, -12.687], [-1.867, 2.035, -12.728], [-9.142, 4.674, -11.736], [-1.059, 9.151, -11.654], [-5.635, 9.722, -11.522], [-3.665, 7.338, -11.454], [-2.388, 4.604, -11.112], [-2.986, 11.44, -11.075], [-7.249, 7.034, -10.785], [-5.215, 4.397, -10.076], [0.207, 4.831, -9.796], [0.868, 9.321, -9.431], [3.508, 9.06, -9.093], [-4.811, 6.919, -8.526], [0.088, 2.317, -8.226], [-4.545, 11.298, -8.244], [-4.737, 2.387, -8.153], [-0.108, 6.988, -8.042], [2.323, 6.929, -6.556], [-2.363, 2.349, -6.55], [-2.524, 6.955, -6.563], [-2.393, 11.613, -6.492], [-6.925, 6.96, -6.514], [2.32, 9.278, -4.92], [-2.32, 4.639, -4.92], [-2.32, 9.278, -4.92], [-6.959, 4.639, -4.92], [-6.959, 9.278, -4.92], [-4.639, 9.278, -3.28], [0.0, 0.0, -3.28], [0.0, 4.639, -3.28], [0.0, 9.278, -3.28], [-4.639, 4.639, -3.28], [-4.639, 11.598, -1.64], [0.0, 2.32, -1.64], [0.0, 6.959, -1.64], [0.0, 11.598, -1.64], [-4.639, 6.959, -1.64], [-2.32, 6.959, 0.0], [-2.32, 11.598, 0.0], [-6.959, 6.959, 0.0], [2.32, 6.959, 0.0], [-2.32, 2.32, 0.0], [-2.32, 9.278, 1.64], [-6.959, 4.639, 1.64], [-6.959, 9.278, 1.64], [2.32, 9.278, 1.64], [-2.32, 4.639, 1.64], [0.0, 4.639, 3.28], [0.0, 9.278, 3.28], [-4.639, 4.639, 3.28], [-4.639, 9.278, 3.28], [0.0, 0.0, 3.28], [0.0, 6.959, 4.92], [0.0, 11.598, 4.92], [-4.639, 6.959, 4.92], [-4.639, 11.598, 4.92], [0.0, 2.32, 4.92], [-7.0, 7.204, 6.604], [2.314, 6.712, 6.568], [-2.289, 2.268, 6.547], [-2.318, 7.051, 6.505], [-2.354, 11.596, 6.505], [-1.777, 4.681, 8.067], [-7.073, 4.692, 8.079], [2.519, 9.128, 8.091], [-2.773, 9.296, 8.253], [-6.662, 9.316, 8.457], [-4.418, 4.731, 8.681], [-0.114, 9.385, 8.736], [-4.146, 2.38, 10.665], [1.9, 5.54, 11.066], [-3.604, 8.895, 11.074], [-6.821, 4.202, 11.138], [-0.067, 1.734, 11.076], [-0.488, 7.452, 11.214], [2.309, 9.027, 11.24], [-1.535, 4.451, 11.222], [-4.268, 5.953, 11.591], [-4.642, 11.763, 11.779], [-0.839, 10.127, 12.893], [-7.388, 7.686, 12.866], [0.186, 5.393, 13.324], [-4.677, 7.814, 13.464], [0.942, 7.881, 13.529], [-3.532, 10.086, 13.574], [-1.02, 3.003, 13.54], [-5.97, 5.473, 13.603], [2.067, 10.293, 13.685], [-2.309, 12.41, 13.696], [-6.296, 10.473, 14.296], [-1.984, 7.356, 14.204], [-9.016, 5.0, 14.148], [-3.925, 3.58, 14.15], [-1.711, 4.83, 15.348], [0.652, 3.835, 15.405], [2.732, 8.392, 15.467], [0.422, 9.515, 15.516], [-6.386, 7.253, 15.505], [-1.865, 10.593, 15.551], [-4.119, 6.076, 15.509], [-4.109, 11.83, 15.585], [-4.106, 8.932, 16.384], [0.5, 6.653, 16.375], [-6.451, 4.312, 16.376], [-1.786, 2.023, 16.35], [-0.085, 11.295, 17.358], [-4.726, 13.654, 17.376], [-2.314, 6.604, 17.337], [-6.984, 8.998, 17.375], [-3.511, 4.277, 17.297], [-8.18, 6.658, 17.312], [-1.252, 8.935, 17.444], [-5.882, 11.299, 17.409], [-2.974, 11.265, 18.362], [1.671, 8.988, 18.351], [-5.264, 6.62, 18.315], [-0.627, 4.324, 18.32], [-5.27, 3.752, 19.327], [-0.624, 1.496, 19.314], [-2.978, 8.302, 19.368], [1.681, 6.069, 19.327], [-2.971, 2.577, 19.276], [-7.586, 4.929, 19.326], [-0.621, 7.214, 19.333], [-5.276, 9.512, 19.386], [-2.963, 5.507, 20.222], [-7.556, 7.812, 20.192], [-0.68, 10.097, 20.231], [-5.282, 12.398, 20.231]]}, "structure_relaxed_in_r2scan": {"lattice_angstrom": [[4.639, 9.278, 0.0], [-9.278, 4.639, 0.0], [4.337, -2.596, 36.848]], "species": ["Rh", "Rh", "Rh", "Rh", "Rh", "Rh", "Rh", "Rh", "Y", "Y", "Y", "Y", "Rh", "Rh", "Rh", "Rh", "Rh", "Rh", "Te", "Rh", "Cd", "Y", "Y", "Te", "Te", "Te", "Y", "Te", "Y", "Y", "Cd", "Cd", "Cd", "Cd", "Te", "Te", "Te", "Te", "Te", "Cd", "Cd", "Cd", "Cd", "Cd", "Te", "Te", "Te", "Te", "Te", "Cd", "Cd", "Cd", "Cd", "Cd", "Te", "Te", "Te", "Te", "Te", "Cd", "Cd", "Cd", "Cd", "Cd", "Te", "Te", "Te", "Te", "Te", "Cd", "Cd", "Cd", "Cd", "Cd", "Te", "Te", "Te", "Te", "Te", "Cd", "Cd", "Cd", "Cd", "Cd", "Te", "Te", "Te", "Te", "Te", "Cd", "Cd", "Te", "Cd", "Cd", "Y", "Te", "Te", "Y", "Y", "Te", "Te", "Y", "Y", "Rh", "Rh", "Rh", "Rh", "Rh", "Rh", "Rh", "Rh", "Y", "Y", "Y", "Y", "Rh", "Rh", "Rh", "Rh", "Rh", "Rh", "Rh", "Rh", "Y", "Y", "Y", "Y", "Rh", "Rh", "Rh", "Rh", "Rh", "Rh", "Rh", "Rh", "Y", "Y", "Y", "Y", "Rh", "Rh", "Rh", "Rh", "Rh", "Rh", "Rh", "Rh", "Y", "Y", "Y", "Y"], "cartesian_positions_angstrom": [[-4.413, 8.042, -15.636], [0.149, 5.752, -15.5], [-0.913, 3.334, -15.528], [-3.203, 10.429, -15.623], [-6.666, 3.423, -15.66], [-5.691, 5.811, -15.566], [2.473, 10.344, -15.635], [1.394, 7.963, -15.59], [-3.908, 3.476, -14.77], [-8.4, 5.673, -14.684], [-5.77, 10.278, -14.488], [-1.694, 8.144, -14.611], [-3.783, 6.262, -13.854], [3.078, 8.541, -13.762], [0.725, 9.762, -13.782], [-3.776, 12.245, -13.77], [-1.617, 5.108, -13.6], [-1.461, 11.084, -13.655], [0.751, 3.856, -13.39], [-6.054, 7.454, -13.384], [-6.024, 4.631, -12.824], [0.939, 6.932, -12.671], [-1.862, 2.002, -12.716], [-9.172, 4.644, -11.75], [-1.019, 9.155, -11.674], [-5.558, 9.575, -11.531], [-3.571, 7.255, -11.45], [-2.424, 4.493, -11.107], [-3.02, 11.397, -11.212], [-7.27, 7.008, -10.818], [-5.269, 4.397, -10.049], [0.364, 4.925, -9.935], [0.863, 9.292, -9.406], [3.517, 9.116, -9.078], [-4.783, 6.927, -8.484], [0.067, 2.378, -8.244], [-4.564, 11.321, -8.257], [-4.737, 2.376, -8.131], [-0.125, 6.972, -8.03], [2.321, 6.926, -6.585], [-2.354, 2.355, -6.572], [-2.532, 6.953, -6.573], [-2.412, 11.609, -6.514], [-6.95, 6.955, -6.552], [2.32, 9.278, -4.92], [-2.32, 4.639, -4.92], [-2.32, 9.278, -4.92], [-6.959, 4.639, -4.92], [-6.959, 9.278, -4.92], [-4.639, 9.278, -3.28], [0.0, 0.0, -3.28], [0.0, 4.639, -3.28], [0.0, 9.278, -3.28], [-4.639, 4.639, -3.28], [-4.639, 11.598, -1.64], [0.0, 2.32, -1.64], [0.0, 6.959, -1.64], [0.0, 11.598, -1.64], [-4.639, 6.959, -1.64], [-2.32, 6.959, 0.0], [-2.32, 11.598, 0.0], [-6.959, 6.959, 0.0], [2.32, 6.959, 0.0], [-2.32, 2.32, 0.0], [-2.32, 9.278, 1.64], [-6.959, 4.639, 1.64], [-6.959, 9.278, 1.64], [2.32, 9.278, 1.64], [-2.32, 4.639, 1.64], [0.0, 4.639, 3.28], [0.0, 9.278, 3.28], [-4.639, 4.639, 3.28], [-4.639, 9.278, 3.28], [0.0, 0.0, 3.28], [0.0, 6.959, 4.92], [0.0, 11.598, 4.92], [-4.639, 6.959, 4.92], [-4.639, 11.598, 4.92], [0.0, 2.32, 4.92], [-6.994, 7.174, 6.606], [2.32, 6.723, 6.594], [-2.298, 2.285, 6.563], [-2.32, 7.053, 6.519], [-2.349, 11.586, 6.535], [-1.813, 4.694, 8.068], [-7.119, 4.684, 8.091], [2.537, 9.156, 8.088], [-2.771, 9.285, 8.257], [-6.726, 9.288, 8.425], [-4.455, 4.798, 8.73], [-0.109, 9.363, 8.782], [-4.204, 2.411, 10.596], [1.955, 5.574, 11.132], [-3.566, 8.904, 11.154], [-6.826, 4.22, 11.194], [-0.051, 1.78, 11.071], [-0.452, 7.449, 11.255], [2.268, 9.146, 11.286], [-1.483, 4.478, 11.246], [-4.24, 6.001, 11.611], [-4.705, 11.852, 11.759], [-0.83, 10.163, 12.897], [-7.382, 7.712, 12.889], [0.123, 5.401, 13.403], [-4.658, 7.882, 13.57], [0.941, 7.916, 13.54], [-3.508, 10.185, 13.531], [-0.983, 3.01, 13.496], [-5.918, 5.53, 13.565], [2.086, 10.285, 13.736], [-2.26, 12.457, 13.767], [-6.262, 10.507, 14.262], [-1.971, 7.397, 14.238], [-8.996, 5.039, 14.191], [-3.912, 3.584, 14.143], [-1.719, 4.826, 15.372], [0.63, 3.776, 15.451], [2.724, 8.366, 15.515], [0.427, 9.508, 15.58], [-6.406, 7.22, 15.546], [-1.865, 10.559, 15.588], [-4.1, 6.068, 15.5], [-4.112, 11.842, 15.564], [-4.114, 8.936, 16.378], [0.511, 6.618, 16.381], [-6.424, 4.289, 16.369], [-1.803, 2.014, 16.368], [-0.096, 11.263, 17.396], [-4.712, 13.623, 17.416], [-2.324, 6.573, 17.372], [-6.994, 8.981, 17.363], [-3.533, 4.254, 17.327], [-8.184, 6.612, 17.311], [-1.264, 8.895, 17.447], [-5.857, 11.26, 17.441], [-2.993, 11.266, 18.346], [1.679, 8.95, 18.351], [-5.26, 6.597, 18.317], [-0.644, 4.314, 18.338], [-5.273, 3.729, 19.334], [-0.607, 1.499, 19.319], [-3.002, 8.261, 19.382], [1.684, 6.043, 19.342], [-2.978, 2.565, 19.288], [-7.584, 4.937, 19.352], [-0.639, 7.188, 19.346], [-5.298, 9.476, 19.372], [-2.961, 5.494, 20.291], [-7.57, 7.803, 20.208], [-0.684, 10.056, 20.232], [-5.297, 12.406, 20.239]]}}], "notes_on_the_results": {"notes": ["in cell 1 the two interfaces together are rich in the semiconductor's anions, as the search could choose among a face's endings and add atoms; a real contact with fewer to draw on could have another barrier", "at electron barriers under 0.12 eV the Fermi level is inside r²SCAN's own conduction band, whose electrons may hold the barrier up", "in its cell the two crystals have mixed, so the interface isn't abrupt: the barrier there is that of the mixed layer found, and not of the contact's own crystal and face, and the interface energy includes the heat of that reaction, as far as this thin cell and short search let it go", "the search could add or remove atoms at the chemical potentials given, as if from a reservoir, and the interface energy includes what that gained; had the two crystals been their only source, with pure elements left over, the same cells would give 1.09 J/m², or less if those elements reacted in turn", "the calculated gap is 0.2 to 0.4 eV narrower than the measured one"]}, "run_times": ["structure search with the learned potential PET-MAD (151 atoms): 1,203 s on 16 vCPUs (AMD EPYC).", "r²SCAN relaxation in our DFT code (151 atoms): 1,193 s on 16 vCPUs (Intel Xeon).", "r²SCAN single point in our DFT code (151 atoms): 1,427 s on 60 vCPUs (Intel Xeon)."]}